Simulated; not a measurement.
{"kind": "the pinning of a ferroelectric domain wall by a point defect", "material": "AlN", "phase": "wurtzite (P6₃mc), whose non-polar parent has flat hexagonal layers. That phase is assumed, and needn't be the stable one, nor switch in practice", "condition": "a bulk crystal strained across its polar axis, by +2% in both directions, with c relaxed, as in a film", "wall": "180° wall on (10-10), the zigzag inversion boundary IDB*", "defect": "Hf in place of Al, with a charge of +1", "site": "at (0.333, 0.667, 0) of the non-polar parent's cell", "method": "Plane-wave PAW DFT at 0 K, with no applied field and no zero-point energy, in our DFT code, whose builds are named with the runs below. The main method is r²SCAN+rVV10, on whose forces the structures were relaxed. The periodic cell has 216 sites and two walls, and is 25 Å long. Its vectors are held at the clean cell's, midway through a step. The defect repeats every 9.5 Å along the wall, one to 93 Å², and every energy is for that area. A uniform background balances its charge, with no correction. Its images make a charged sheet, whose field can attract a wall that is more polarisable than a domain. One wall was put at 4 places, 2.7 Å apart. At each, the defect began on its own site, wherever the switching had carried that, and its diffusion wasn't searched. Deep in a domain the defect lies 7.3 Å or more from either wall. Each time DFT relaxed it, the learned potential PET-MAD then relaxed 11 shaken copies, and DFT tried the lowest other forms that it found, and those from the wall's other places, if any. A wall's stated distance leaves out any slide or lean of under a fifth of a step. At its lowest place, the host's moves and any empty site count from a clean cell whose wall lies only about there, which can shift them by 0.1 Å or more. A climbing elastic band joins each place to the next. It began on the clean wall's path, and on another too where PET-MAD found a lower one from other orders of the moving rows. The wall was held flat, so that all the rows of atoms in one plane reverse together, and PET-MAD proposed the band's steps. A wall that moves row by row meets lower barriers. The values in r²SCAN, PBEsol, LDA and HSE06 are single points on the main method's structures, stretched to each one's own lattice, which tend to agree better than separate relaxations would. Our DFT code's energies are on a shifted 2×2×1 k-mesh, at a cutoff of 540 eV (510 in HSE06). Its search for lower electronic states was on for each of those points, which were closed shells, without spin.", "numerical_checks": "For 55 cases in AlN, GaN and ZnO, a cell of 1.5 or 2 times the area, with longer columns, changed 54 bindings by 0.012 eV on average (7% of their mean size, and 0.15 eV at most, though some under 0.04 eV rose by half or more), and one by 0.22 eV, or 46% (GaN's N vacancy with a charge of +3, which took another form in the wider cell). But the barrier through the defect, less the clean wall's, fell in 46 of the 47 that have one, on average by about 100% of its mean size, and in nine enough to change its sign. For three defects in PbTiO₃, at 2.25 times the area, those two changes were 27% and 87%. For six at HfO₂'s Pbca wall, at twice the area, they were 7% and 104%, and for a charged vacancy the second changed sign. At another of HfO₂'s (010) walls three bindings fell by 8 to 38%, most for a charged vacancy that had held the wall partway through a step. So barriers, and such bindings, hold only for the cell that is named. Other walls of fluorites, and the niobates, hadn't been compared so. In 16 cases VASP's bindings on the same structures differed by 4% on average. Three times as many shaken copies changed none of 15 defects in AlN, HfO₂ and PbTiO₃ by over 1 meV, but shakes can miss a lower form altogether. Only fluorites can have had such starts, and the method says if they did. ", "series": ["The 180° wall on (10-10), the zigzag inversion boundary IDB*, in AlN, a bulk crystal strained across its polar axis, by +2% in both directions, with c relaxed, as in a film, with a defect at (0.333, 0.667, 0) of the non-polar parent's cell, in a supercell of 216 sites, changing the defect", "The 180° wall on (10-10), the zigzag inversion boundary IDB*, in AlN, with Hf in place of Al, with a charge of +1, at (0.333, 0.667, 0) of the non-polar parent's cell, changing the biaxial strain"], "lab_check": "No measured barrier or binding energy was found, nor any directly measured wall energy, so those are unchecked. The main method met five of six marks on walls' structure and gap, which were set beforehand. At GaN's (10-10) wall one domain's Ga layers lie 7.5 pm along c from the other's N layers, against a measured 8 ± 1 (7% less), and the wall expands by 4.7 pm, against 0 ± 4, which is the miss (1.7% of the planes' spacing; Labat et al., doi:10.1021/acsnano.5b03857). That plane is lower than (11-20), as is seen. The gap there is unchanged within 0.4%, where luminescence suggests a fall of 0.55% (arXiv:1607.04036). That met its mark only barely, so small changes of a gap shouldn't be trusted. In GaN with 31% Sc, the steps between facing columns are 2% larger for the metals, and 15% smaller for N, than those imaged in a film that its authors modelled at that share (arXiv:2312.08645).", "frame": "The wall lies in the xy plane, with the domain A above it and B below, and a step moves it upwards, so that B grows. From the non-polar parent, A's cations are shifted against its anions towards +x, and B's towards −x, and at a 90° wall both towards +z as well. A row is a line of atoms along x.", "meanings": "The binding energy is how far the lowest of the wall's places lies below the defect deep in the domain that it prefers. It's about zero or negative for a defect that repels the wall. The highest climb is the largest rise from any place to a later one as the wall passes, where steps beyond those calculated are taken to have the clean barrier.", "binding_energy_eV": {"r²SCAN+rVV10": 0.067, "r²SCAN": 0.062, "PBEsol": 0.074, "LDA": 0.08, "HSE06": 0.079}, "energy_deep_in_B_less_that_deep_in_A_eV": {"r²SCAN+rVV10": 0.0, "r²SCAN": 0.0, "PBEsol": 0.0, "LDA": 0.0, "HSE06": 0.0}, "clean_wall's_barrier_eV": {"r²SCAN+rVV10": 2.525, "r²SCAN": 2.541, "PBEsol": 2.288, "LDA": 2.367, "HSE06": 2.491}, "barrier_of_the_step_through_the_defect_upwards_and_downwards_eV": {"r²SCAN+rVV10": [2.313, 2.275], "r²SCAN": [2.323, 2.291], "PBEsol": [2.079, 2.044], "LDA": [2.156, 2.114], "HSE06": [2.273, 2.23]}, "highest_climb_to_pass_the_defect_upwards_and_downwards_eV": {"r²SCAN+rVV10": [2.641, 2.593], "r²SCAN": [2.65, 2.603], "PBEsol": [2.403, 2.362], "LDA": [2.49, 2.447], "HSE06": [2.614, 2.569]}, "agreement": "The methods agree on the sign of the defect's binding energy to the wall, and span 23% of the largest value. The methods agree on the sign of the barrier of the step through the defect, as the mean of its two directions, less the clean wall's, and span 5% of the largest value. The methods agree on the sign of the highest climb to pass the defect, in the harder direction, less the clean wall's barrier, and span 12% of the largest value.", "as_the_wall_passes": {"states": ["defect deep in A", "wall 3.7 Å below the defect", "top of band 1", "wall 0.9 Å below the defect", "top of band 2", "wall 1.8 Å above the defect", "top of band 3", "wall 4.6 Å above the defect", "defect deep in B"], "energies_eV": {"r²SCAN+rVV10": [0.0, 0.018, 2.515, -0.068, 2.246, -0.029, 2.574, -0.008, 0.0], "r²SCAN": [0.0, 0.017, 2.531, -0.062, 2.261, -0.03, 2.588, -0.008, 0.0], "PBEsol": [0.0, 0.018, 2.273, -0.075, 2.004, -0.04, 2.329, -0.007, 0.0], "LDA": [0.0, 0.018, 2.352, -0.08, 2.076, -0.038, 2.41, -0.007, 0.0], "HSE06": [0.0, 0.018, 2.472, -0.079, 2.194, -0.035, 2.535, -0.007, 0.0]}}, "in_r²SCAN+rVV10": {"clean_wall_energy_mJ_per_m2": 232, "single_domain": {"lattice_Å": {"a": 3.166, "c": 4.914}, "tensile_stress_GPa": {"a": 9.0, "c": 0.0}, "change_of_polarisation_as_the_wall_passes_by_Berry_phases_µC_per_cm2": 251.0}, "deep_in_A": {"Hf in place of Al": {"distances_to_the_nearest_counter_ions_Å": [2.03, 2.03, 2.04, 2.06, 2.81], "Bader_charge": 2.35}, "furthest_move_of_a_host_atom": "N, by 0.16 Å"}, "deep_in_B": {"Hf in place of Al": {"distances_to_the_nearest_counter_ions_Å": [2.03, 2.03, 2.04, 2.06, 2.81], "Bader_charge": 2.35}, "furthest_move_of_a_host_atom": "N, by 0.16 Å"}, "at_the_lowest_of_the_wall's_places": {"Hf in place of Al": {"distances_to_the_nearest_counter_ions_Å": [2.03, 2.03, 2.04, 2.1, 2.64], "Bader_charge": 2.37}, "furthest_move_of_a_host_atom": "N, by 0.17 Å"}}, "from_the_last_filled_level_to_the_first_empty_one_on_the_k-mesh_deep_in_A_deep_in_B_and_at_the_lowest_place_eV": {"about": "The charged sheet bends the bands across this cell, which can narrow these by 1 eV or more, and in a squat cell its images can widen them. So they're neither the crystal's gap nor a lone defect's level.", "r²SCAN+rVV10": [4.46, 4.46, 4.11], "HSE06": [5.32, 5.32, 4.98], "with_the_walls_and_no_defect": {"r²SCAN+rVV10": 5.14, "HSE06": 5.9}}, "structure_in_r²SCAN+rVV10": {"about": "The atoms within 3.9 Å of the defect at the lowest of the wall's places, in Å from it.", "atoms": ["Hf 0.000 0.000 0.000", "N -0.389 1.722 1.009", "N -0.390 -1.722 1.009", "N 0.110 0.000 -2.038", "N 2.101 0.000 0.008", "N -2.644 0.000 0.017", "Al 2.058 0.000 -1.940", "Al -2.296 1.653 0.966", "Al -2.296 -1.653 0.966", "Al 0.212 -3.217 0.032", "Al 0.212 3.218 0.032", "Al 2.686 -1.593 0.924", "Al 2.686 1.593 0.924", "Al 0.220 -1.616 2.822", "Al 0.220 1.616 2.822", "Al -0.448 -1.623 -2.848", "Al -0.448 1.624 -2.848", "Al -2.870 0.000 -1.927", "N 0.107 -3.159 -1.875", "N 0.107 3.160 -1.875", "N -0.344 0.001 3.661", "N 2.117 -1.585 2.748", "N 2.117 1.586 2.747", "N 2.134 -3.165 0.024", "N 2.134 3.165 0.024"]}, "run_times": ["r²SCAN+rVV10 relaxation of the unit cell in our DFT code, with starts or steps proposed by the learned potential PET-MAD, and its Berry phases, 2 runs (4 atoms): 26 to 32 s each on 8 vCPUs (AMD EPYC).", "r²SCAN+rVV10 relaxations and elastic bands of a clean wall in our DFT code, with starts or steps proposed by the learned potential PET-MAD (36 atoms): 250 s on 8 vCPUs (AMD EPYC).", "r²SCAN+rVV10 single points in our DFT code, with a search for lower electronic states (36 atoms): 34 s on 8 vCPUs (AMD EPYC).", "r²SCAN+rVV10 relaxations and elastic bands of the clean wall in the defect's cell, in our DFT code, with starts or steps proposed by the learned potential PET-MAD (216 atoms): 1,580 s on 16 vCPUs (AMD EPYC).", "r²SCAN+rVV10 relaxations of the defect with the wall at one place, in our DFT code, with starts or steps proposed by the learned potential PET-MAD, 6 runs (216 atoms): 107 to 967 s each on 16 vCPUs (AMD EPYC, Intel Xeon).", "r²SCAN+rVV10 relaxations in our DFT code, where the defect's forms at the wall's places differed, from each other's: 4 s on 16 vCPUs (AMD EPYC).", "r²SCAN+rVV10 elastic bands of one step of the wall, in our DFT code, with starts or steps proposed by the learned potential PET-MAD, 3 runs (216 atoms): 774 to 2,928 s each on 16 vCPUs (AMD EPYC, Intel Xeon).", "r²SCAN+rVV10 single points in our DFT code, with a search for lower electronic states, 2 runs (216 atoms): 282 to 638 s each on 16 vCPUs (AMD EPYC).", "r²SCAN relaxation of the unit cell in our DFT code, with starts or steps proposed by the learned potential PET-MAD, and its Berry phases, 2 runs (4 atoms): 22 to 35 s each on 8 vCPUs (AMD EPYC).", "r²SCAN single points in our DFT code, with a search for lower electronic states, 2 runs (216 atoms): 124 to 1,686 s each on 16 vCPUs (AMD EPYC, Intel Xeon).", "PBEsol relaxation of the unit cell in our DFT code, with starts or steps proposed by the learned potential PET-MAD, and its Berry phases, 2 runs (4 atoms): 20 to 24 s each on 8 vCPUs (AMD EPYC).", "PBEsol single points in our DFT code, with a search for lower electronic states, 2 runs (216 atoms): 152 to 251 s each on 16 vCPUs (AMD EPYC, Intel Xeon).", "LDA relaxation of the unit cell in our DFT code, with starts or steps proposed by the learned potential PET-MAD, and its Berry phases, 2 runs (4 atoms): 17 to 24 s each on 8 vCPUs (AMD EPYC).", "LDA single points in our DFT code, with a search for lower electronic states, 2 runs (216 atoms): 189 to 212 s each on 16 vCPUs (Intel Xeon, Intel Xeon 6975P-C).", "HSE06 relaxation of the unit cell in our DFT code, with starts or steps proposed by the learned potential PET-MAD, 2 runs (4 atoms): 19 to 27 s each on 8 vCPUs (AMD EPYC).", "HSE06 single points in our DFT code, with a search for lower electronic states, 2 runs (216 atoms): 5,883 to 6,648 s each on 16 vCPUs (Intel Xeon, Intel Xeon 6975P-C)."]}